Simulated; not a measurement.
{"formula": "Er2HfS5", "space_group": "Pnma", "property": "self-trapping of a carrier as a small polaron", "of": {"carrier": "hole"}, "method": {"name": "r²SCAN supercell at one k-point, searched from several distortions in PBEsol, with the carrier's self-interaction avoided by taking its energy from an orbital of the distorted, neutral cell and its forces from a run with a twentieth of it, and corrected for the cell's size", "program": "VASP 6.6.1, with our DFT code for the permittivities, and pydefect 0.10.1 for the correction", "known_error": "In 34 cases in oxides and halides, of which only three were free holes, it agreed with measurement on whether a carrier traps itself."}, "notes": ["Only a few of the crystal's bonds and sites were distorted, so a trap elsewhere isn't ruled out.", "The values leave out spin–orbit coupling.", "The remaining notes are on the crystal's structure and ground state.", "Er is calculated as trivalent, with its 4f electrons held in the core, so their moment and levels are left out. Its PAW file is pslibrary's, regenerated with an added f projector that was set by agreement with VASP.", "The gap in r²SCAN is typically 20 to 30% too narrow, by our tests.", "The ground state's values with spin–orbit coupling are our DFT code's without it, plus the changes that VASP finds in r²SCAN, since our DFT code can't add it with our PAW files that hold 4f electrons in the core."], "structure": {"cell": {"a": 11.498, "b": 7.657, "c": 7.207}, "sites": [["Er", "8d", 0.1793, 0.003, 0.0191], ["Hf", "4c", 0.4951, 0.25, 0.0757], ["S", "4c", 0.2078, 0.25, 0.3081], ["S", "4c", 0.3193, 0.25, 0.8299], ["S", "4c", 0.497, 0.25, 0.4485], ["S", "8d", 0.0956, 0.036, 0.6598]], "relaxed_in": "r²SCAN", "starting_structure": "a calculated one from the Materials Project"}, "values": {"trapping_energy_eV": 0.0}, "ground_state": {"method": "r²SCAN", "program": "our DFT code", "energy_above_hull_meV_per_atom": 25, "magnetic_order_without_4f_moments": "none"}, "notes_on_the_results": {"notes": ["The supercell has 64 atoms, and its images lie 10.5 Å apart. In that cell, at one mean-value k-point, away from Γ, VASP relaxed six starting distortions with PBEsol, in which none bound the hole, and then the likeliest of them with r²SCAN. In r²SCAN, at that k-point, the undistorted cell's highest filled orbital is 79% on S, 12% on Er and 9% on Hf, counting only what lies within spheres about the atoms.", "No self-trapped hole was found. Held on and around one S (one with 2 Er and 2 Hf neighbours), it costs 0.48 eV more than a free hole at the valence-band top, and is on the verge of spreading out. So the trapping energy is given as 0. A large polaron, wider than the cell, isn't ruled out.", "A starting distortion around a single atom was calculated for S, and for no other element. A lower state may have been missed, since the starting structures covered three of the four sites of S. The 4f shell of Er is frozen, so the hole can't go into it here. If it does in the real crystal, it is trapped more deeply."]}, "run_times": {"this_property": ["Our DFT code, r²SCAN single point (32 atoms, 18 k-points): 33 s on 4 vCPUs (Intel Xeon).", "Our DFT code, r²SCAN DFPT Γ-point phonons, permittivity and Born charges with their ground state (32 atoms, 24 k-points, 144-point k-mesh for the field's response in a reduced basis): 31 min on 16 vCPUs (AMD EPYC).", "pydefect, finite-size charge corrections, 3 runs: 4 to 5 s each on 4 vCPUs (AMD EPYC), summing to 13 s."]}}